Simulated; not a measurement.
{"material": "amorphous Si₆₁Zr₂₁Ge₁₈ oxide", "family": "silicate glasses and oxynitrides", "design": {"base": "Si", "second": "Zr", "second_percent": 21, "third": "Ge", "third_percent": 18, "fourth": null, "fourth_percent": 0, "nitrogen": 0}, "nominal_atomic_percent": {"Ge": 6.0, "O": 66.67, "Si": 20.33, "Zr": 7.0}, "method": "The learned potential PET-MAD-S 1.6 cooled 6 melts of about 100 atoms (starting temperature 3800 to 4200 K) at 84 to 93 K/ps, with its pressure corrected to DFT's, to 45% of their starting temperature, and then to 300 K in a few ps. r²SCAN+rVV10 then relaxed each glass's atoms and volume at 0 K. Springs kept the hot anions from pairing. So fast a quench leaves more disorder than a real glass has, and the composition may really crystallise or unmix. VASP then calculated the cells in r²SCAN+rVV10 at one k-point, without spin. A cell counts as relaxed if no force is over 0.15 eV/Å. A learned potential proposes how the ions follow a strain or a field, and directions in which it slides are pinned. That can leave one cell's modulus a fifth too high. The moduli are Voigt's averages, an upper bound. Neighbours are counted within 1.32 times the cation's usual distance to its three nearest anions, and their means are over the cations. The mean bond length averages each kind of bond's median. The formation energy is from the elements' crystals and molecules, whose runs had their own cutoff and k-meshes, with no correction. The electrons' responses are plain r²SCAN's. The spectrum is of independent electrons on a finer mesh, with the empty bands raised by HSE06's shift. Tauc's line is fitted where α is 30,000 to 200,000 per cm, and no gap is given where it ends well below the cells' lowest transitions. The index is at 633 nm, from ε∞ in a finite field, with that spectrum's dispersion.", "check_against_measurements": {"summary": "Against measurements on dense films and bulk glasses of oxides and oxynitrides, this method's mean error, and its root-mean-square error in a change, were: density 1% low and 5% (45 cases); Young's modulus 18% low and 21% (29 cases); index 1% high and 3% (34 cases); dielectric constant κ 3% low and 37% (76 cases); Tauc gap 13% low and 23% (31 cases, and 1 with no value). Over amorphous materials of all sorts, they were 1% high and 2% for 50 bond lengths, and 1% high and 13% for 53 coordination numbers. No formation energy or thermal conductivity was compared.", "properties": {"density": {"bar": "met", "least_change_taken_as_resolved": "12%"}, "Young's modulus": {"bar": "missed, with an error in a change of 21% (23% among films), against a bar of 11% and 64% for predicting no change", "least_change_taken_as_resolved": "26%"}, "refractive index": {"bar": "missed, with an error in a change of 4.1% among films, against a bar of 3.5% and 19% for predicting no change", "least_change_taken_as_resolved": "7%"}, "dielectric constant κ": {"bar": "missed, with an error in a change of 37% (45% among films), against a bar of 15% and 90% for predicting no change", "least_change_taken_as_resolved": "57%"}, "Tauc gap": {"bar": "missed, with an error in a change of 23%, against a bar of 9% and 39% for predicting no change", "least_change_taken_as_resolved": "26%"}, "mean bond length": {"bar": "missed, with an error in a change of 2.7% among films, against a bar of 2% and 22% for predicting no change", "least_change_taken_as_resolved": "4%"}, "mean coordination number": {"bar": "missed, with an error in a change of 13% (15% among films), against a bar of 10% and 69% for predicting no change", "least_change_taken_as_resolved": "17%"}}}, "density_g_per_cm3": {"mean": 3.088, "standard_error": 0.067, "cells": 6}, "youngs_modulus_gpa": {"mean": 62.687, "standard_error": 5.378, "cells": 5}, "refractive_index": {"mean": 1.637, "standard_error": 0.014, "cells": 4}, "static_dielectric_constant": {"mean": 6.362, "standard_error": 0.244, "cells": 4}, "tauc_gap_ev": {"mean": 6.115, "standard_error": 0.09, "cells": 4}, "mean_coordination": {"mean": 4.23, "standard_error": 0.033, "cells": 6}, "mean_bond_length_angstrom": {"mean": 1.739, "standard_error": 0.002, "cells": 6}, "formation_energy_ev_per_atom": {"mean": -2.85, "standard_error": 0.004, "cells": 6}, "reuss_lower_bound_on_youngs_modulus_gpa": 53.939, "neighbours": {"Ge": {"O": {"number": 4.056, "median_distance_angstrom": 1.747}}, "O": {"Ge": {"number": 0.365, "median_distance_angstrom": 1.747}, "Si": {"number": 1.222, "median_distance_angstrom": 1.624}, "Zr": {"number": 0.528, "median_distance_angstrom": 2.001}}, "Si": {"O": {"number": 4.008, "median_distance_angstrom": 1.624}}, "Zr": {"O": {"number": 5.024, "median_distance_angstrom": 2.001}}}, "spectrum": {"note": "Near and below the gap it includes the defect states that so fast a quench leaves.", "photon_energy_ev": [5.1, 5.6, 6.1, 6.6, 7.1, 7.6, 8.1, 8.6, 9.1], "epsilon_2": [0.0, 0.001, 0.022, 0.229, 0.817, 1.464, 1.852, 1.898, 1.876]}, "notes_on_the_results": {"remarks": ["Cell 5 gave no elastic constants. They came out unstable, which this method's noise can cause.", "HSE06's highest filled and lowest empty levels at Γ, which may be a defect's, lie 5.96, 5.75, 5.64, 5.71 eV apart in the cells. It puts the six levels on each side of the gap 1.24 eV further apart, on average, than r²SCAN does.", "Tauc's line is fitted to the cells' mean r²SCAN spectrum of independent electrons, raised by that much, where α is 30,000 to 200,000 cm⁻¹. α first reaches 10,000 cm⁻¹ at 6.30 eV and 100,000 cm⁻¹ at 6.95 eV.", "The cells' own indices are 1.641, 1.672, 1.611, 1.621, and those cells' mean density is 3.143 g/cm³."]}, "run_times": ["melt and quench on the learned potential PET-MAD-S 1.6 (with VASP's single points, to correct its pressure), 6 runs (99 to 102 atoms): 10,795 to 19,206 s each on 4 vCPUs (AMD EPYC).", "r²SCAN+rVV10 relaxation in VASP, 6 runs (99 to 102 atoms): 457 to 3,370 s each on 16 vCPUs (AMD EPYC, Intel Xeon).", "r²SCAN response to a field in VASP, 4 runs (99 to 102 atoms): 1,521 to 4,456 s each on 16 vCPUs (AMD EPYC).", "r²SCAN+rVV10 force constants in VASP, 4 runs (99 to 102 atoms): 832 to 1,675 s each on 16 vCPUs (AMD EPYC, Intel Xeon).", "r²SCAN+rVV10 elastic constants in VASP, 5 runs (99 to 102 atoms): 1,530 to 2,315 s each on 16 vCPUs (AMD EPYC, Intel Xeon).", "HSE06 levels in VASP, 4 runs (99 to 102 atoms): 198 to 236 s each on 16 vCPUs (AMD EPYC, Intel Xeon).", "r²SCAN optical spectrum in VASP, 4 runs (99 to 102 atoms): 654 to 1,214 s each on 16 vCPUs (AMD EPYC, Intel Xeon).", "r²SCAN response to a field in VASP (again, by damped steps, as the Born charges had missed their sum rule) (102 atoms): 1,939 s on 16 vCPUs (Intel Xeon).", "r²SCAN+rVV10 elastic constants in VASP, with no result: 1,958 s on 16 vCPUs (Intel Xeon)."]}